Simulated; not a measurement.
{"material": "amorphous In₄₈Ga₃₂Sn₂₀ oxide", "nominal_atomic_percent": {"Ga": 12.31, "In": 18.46, "O": 61.54, "Sn": 7.69}, "how_its_cells_were_made": "The learned potential PET-MAD-S 1.6 cooled 6 melts of about 98 atoms (starting temperature 3500 to 4200 K) at 78 to 93 K/ps, with its pressure corrected to DFT's, to 45% of their starting temperature, and then to 300 K in a few ps. VASP, in r²SCAN+rVV10 without spin, then relaxed each glass's atoms and volume at 0 K. Springs kept the hot anions from pairing. So fast a quench leaves more disorder than a real glass has, and the composition may really crystallise or unmix.", "cell": "Number 5 of 6. One cell's values scatter about the glass's.", "atoms_in_the_cell": {"Ga": 12, "In": 18, "O": 61, "Sn": 8}, "structure": {"method": "A learned potential's quench, last relaxed in r²SCAN+rVV10 by our DFT code.", "cubic_cell_side_angstrom": 10.832, "positions_angstrom": {"Ga": [[9.96, 6.51, 3.58], [7.99, 3.79, 2.92], [8.71, 3.1, 8.33], [6.96, 6.48, 4.81], [9.39, 10.82, 8.92], [9.31, 4.37, 5.39], [5.09, 4.43, 1.44], [8.5, 1.67, 0.37], [10.35, 1.7, 3.7], [2.24, 9.47, 0.71], [2.23, 0.4, 3.45], [3.77, 10.11, 5.94]], "In": [[4.64, 8.49, 3.14], [5.34, 1.8, 3.56], [2.37, 7.59, 8.14], [3.35, 10.64, 8.91], [7.84, 6.28, 8.76], [3.04, 2.4, 6.61], [7.47, 7.07, 1.57], [3.48, 5.05, 4.72], [5.93, 1.61, 8.45], [10.27, 9.95, 1.31], [1.62, 8.02, 4.67], [3.34, 4.21, 9.56], [10.01, 4.75, 0.61], [8.91, 8.51, 6.19], [2.17, 6.36, 1.9], [0.83, 5.14, 6.97], [6.81, 9.78, 10.48], [6.07, 3.95, 6.47]], "O": [[9.77, 4.09, 7.09], [3.55, 1.48, 2.63], [5.39, 10.77, 9.43], [0.05, 9.75, 8.4], [9.95, 3.63, 9.7], [8.81, 9.39, 10.04], [4.92, 8.69, 6.0], [10.12, 0.84, 10.62], [3.36, 8.16, 1.41], [7.26, 4.41, 8.25], [1.34, 10.09, 2.28], [1.13, 1.96, 2.96], [0.59, 8.55, 0.23], [7.29, 0.45, 1.06], [3.53, 4.49, 2.62], [10.16, 1.02, 5.45], [7.33, 2.22, 6.89], [4.61, 3.2, 8.06], [0.1, 9.13, 5.61], [6.2, 3.53, 2.6], [0.56, 7.39, 2.94], [3.12, 9.61, 4.23], [0.94, 4.68, 1.71], [9.03, 6.54, 10.56], [2.11, 0.75, 5.37], [4.66, 3.03, 5.17], [9.46, 0.51, 2.65], [5.62, 10.37, 3.23], [3.23, 5.85, 0.1], [10.6, 5.62, 5.07], [7.52, 4.66, 4.9], [7.94, 9.87, 4.87], [0.81, 6.53, 8.89], [5.98, 5.79, 0.56], [9.35, 7.37, 7.87], [8.81, 5.56, 2.38], [4.41, 0.68, 6.99], [8.71, 3.2, 1.3], [4.23, 3.22, 0.39], [7.35, 1.48, 4.08], [6.2, 7.65, 9.11], [8.29, 10.34, 7.42], [7.17, 7.07, 6.61], [4.07, 6.22, 8.47], [3.43, 8.6, 9.62], [10.01, 1.55, 8.03], [5.18, 5.75, 5.79], [3.19, 6.89, 3.74], [9.45, 3.26, 3.94], [7.77, 1.8, 9.48], [2.12, 6.71, 6.27], [8.61, 7.33, 4.47], [1.8, 1.14, 8.02], [2.43, 0.18, 10.67], [6.13, 7.01, 3.28], [2.46, 9.52, 7.18], [1.75, 2.92, 10.72], [5.91, 8.42, 0.87], [2.04, 3.93, 5.62], [8.52, 8.87, 1.99], [1.76, 3.74, 8.28]], "Sn": [[10.32, 7.96, 9.49], [2.42, 2.99, 1.73], [4.65, 7.24, 10.55], [8.18, 0.76, 5.83], [5.3, 7.25, 7.24], [7.61, 10.45, 2.95], [0.73, 10.73, 6.69], [0.61, 2.26, 9.31]]}}, "density": {"method": "The volume that VASP's r²SCAN+rVV10 gave after the learned potential's quench.", "known_error": "It was 4% from the measured density (root mean square) in 45 oxide glasses and dense films.", "g_per_cm3": 6.31}, "thermal_conductivity": {"method": "Calculated by the harmonic theory of Allen and Feldman, in r²SCAN+rVV10 without spin, by our plane-wave PAW DFT code. That relaxed the cell's atoms again at its volume, to 0.003 eV/Å, and found its force constants by perturbation theory, at 500 eV and Γ. They were interpolated to 4×4×4 wavevectors, with the long-ranged forces of the Born charges. A mode's diffusivity sums its couplings to the others by the heat flux, and we gave that sum's delta function a Gaussian's standard deviation of 1.1 meV, which is four spacings of the lower half of the modes. The modes have Bose–Einstein statistics, and the structure is frozen at every temperature. Anharmonicity, the long free paths of sound waves, any electrons' heat and a film's interfaces are left out.", "known_error": "It usually reads low, and it failed its check on films. For about 55 bulk oxide glasses at room temperature, it gave a median 0.8 of the measured value, and 0.65 to 1.1 for eight in ten. About a quarter of those were measured as diffusivities, which we multiplied by our own heat capacities. For 19 oxide and nitride films the median was 0.8 too, but that range was 0.5 to 1.6, and it predicted the changes between one laboratory's films no better than assuming none. In–Zn and In–Ga–Zn oxides read 0.45 to 0.75, and no oxide of Hf or Zr could be checked. Other temperatures are nearly unchecked, and the cold values can be much lower still, as Si₃N₄'s was at 100 K.", "at_300_k_w_per_m_k": 0.764, "along_x_y_and_z_at_300_k_w_per_m_k": [0.77, 0.728, 0.795], "by_temperature_w_per_m_k": {"100 K": 0.43, "150 K": 0.564, "200 K": 0.656, "250 K": 0.72, "300 K": 0.764, "400 K": 0.819, "500 K": 0.848, "600 K": 0.866}}, "dielectric_response": {"method": "Perturbation theory in r²SCAN+rVV10 by our DFT code, on a shifted 2×2×2 mesh, with the ions' part from the harmonic modes at Γ. One soft mode can dominate that part in a cell.", "known_error": "These weren't themselves checked against measurements. In 356 oxide cells both constants were a median 2% above those of a method in VASP, whose static constant erred by about 25% against measured oxides. That one was 1.6 to 1.8 times too high for five of nine films with much La or Zr, and only 0.4 to 0.6 of the four highest measured constants, those of Nb₂O₅, SrTa₂O₆, LaLuO₃ and a bismuth borate.", "electronic_dielectric_constant": 4.16, "static_dielectric_constant": 14.5, "mean_born_charges_e": {"Ga": 2.98, "In": 3.28, "O": -2.08, "Sn": 4.02}}, "run_times": ["r²SCAN+rVV10 relaxation, perturbation theory with a field and Allen–Feldman sums in our DFT code (99 atoms): 747 s on 16 vCPUs (AMD EPYC)."]}